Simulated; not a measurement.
{"formula": "AgS2", "space_group": "C2/m", "property": "Bader charges", "method": {"name": "r²SCAN+rVV10, with Bader's analysis of the density", "program": "our DFT code", "known_error": "In our tests on over 100 crystals, our DFT code's and VASP's mean charges of an element differed by 0.01 e in the median, and by about 0.3 e at most, in perchlorates, where our DFT code's match a calculation with all the electrons."}, "notes": ["A Bader charge is not an oxidation state: in a salt it's usually smaller, and in an alloy it also counts how the atoms share the space.", "Our own script averages the atoms' charges, and gives any maximum of the density on a bond between two like atoms of a non-metal or metalloid to those atoms.", "The remaining notes are on the crystal's structure and ground state.", "r²SCAN+rVV10 puts Cu's and Ag's filled d levels too high, so such a compound's gap is typically 0.6 to 1.1 eV too narrow, and can close."], "caution": "The crystal's structure or ground state is in some doubt; see the notes after the results.", "values": {"mean_charges_e": {"Ag": 0.46, "S": -0.23}, "mean_basin_volumes_Å3": {"Ag": 16.7, "S": 23.0}}, "structure": {"cell": {"a": 10.603, "b": 3.672, "c": 7.684, "beta": 123}, "sites": [["Ag", "4i", 0.1318, 0, 0.494], ["S", "4i", 0.2974, 0, 0.2375], ["S", "4i", 0.4849, 0, 0.2282]], "relaxed_in": "r²SCAN+rVV10", "starting_structure": "a calculated one from the Alexandria database"}, "ground_state": {"method": "r²SCAN+rVV10", "program": "our DFT code", "energy_above_hull_meV_per_atom": 91, "magnetic_order": "none"}, "notes_on_the_results": {"notes": ["The remaining notes are on the crystal's structure and ground state.", "The crystal lies 91 meV per atom above another structure of this formula, one built by analogy in space group Pa-3."]}, "run_times": {"this_property": ["Our DFT code, r²SCAN+rVV10 single point with Bader charges (6 atoms, 300 k-points): 17 s on 4 vCPUs (Intel Xeon)."]}}